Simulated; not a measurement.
{"formula": "Ca8RhSn2", "space_group": "C2/m", "property": "Bader charges", "method": {"name": "r²SCAN, with Bader's analysis of the density", "program": "our DFT code", "known_error": "In our tests on over 100 crystals, our DFT code's and VASP's mean charges of an element differed by 0.01 e in the median, and by about 0.3 e at most, in perchlorates, where our DFT code's match a calculation with all the electrons."}, "notes": ["Sites are numbered by element in the order of the structure's list, and are given only where an element's atoms differ by 0.05 e or more.", "A Bader charge is not an oxidation state: in a salt it's usually smaller, and in an alloy it also counts how the atoms share the space.", "Our own script averages the atoms' charges, and gives any maximum of the density on a bond between two like atoms of a non-metal or metalloid to those atoms.", "Electrons between the atoms, as in an electride, count as an atom's unless the density has a maximum there.", "The values leave out spin–orbit coupling."], "values": {"mean_charges_e": {"Ca": 1.19, "Rh": -4.05, "Sn": -2.74}, "charges_of_unlike_sites_e": {"Ca1": 1.13, "Ca2": 1.22, "Ca3": 1.24, "Ca4": 1.18}, "mean_basin_volumes_Å3": {"Ca": 18.3, "Rh": 67.4, "Sn": 62.2}}, "structure": {"cell": {"a": 18.733, "b": 5.336, "c": 7.165, "beta": 109.32}, "sites": [["Ca", "4i", 0.0956, 0, 0.4139], ["Ca", "4i", 0.1457, 0, 0.9384], ["Ca", "4i", 0.296, 0, 0.7239], ["Ca", "4i", 0.4802, 0, 0.2059], ["Rh", "2a", 0, 0, 0], ["Sn", "4i", 0.3169, 0, 0.2957]], "relaxed_in": "r²SCAN", "starting_structure": "a calculated one from the Alexandria database"}, "ground_state": {"method": "r²SCAN", "program": "our DFT code", "energy_above_hull_meV_per_atom": 53, "magnetic_order": "none"}, "run_times": {"this_property": ["Our DFT code, r²SCAN single point with Bader charges (11 atoms, 315 k-points): 19 s on 16 vCPUs (AMD EPYC)."]}}